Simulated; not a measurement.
{"formula": "Eu2Ti2O7", "space_group": "Fd-3m", "property": "Bader charges", "method": {"name": "r²SCAN, with Bader's analysis of the density", "program": "our DFT code", "known_error": "In our tests on over 100 crystals, our DFT code's and VASP's mean charges of an element differed by 0.01 e in the median, and by about 0.3 e at most, in perchlorates, where our DFT code's match a calculation with all the electrons."}, "notes": ["A Bader charge is not an oxidation state: in a salt it's usually smaller, and in an alloy it also counts how the atoms share the space.", "Our own script averages the atoms' charges, and gives any maximum of the density on a bond between two like atoms of a non-metal or metalloid to those atoms.", "The remaining notes are on the crystal's structure and ground state.", "r²SCAN puts Eu's filled 4f levels too high, which narrows the gap of a compound of divalent Eu or closes it, and its volume can be 5% too small. It also binds trivalent Eu too weakly, by about 0.6 eV for each Eu atom beyond its usual error, in our test against measurement.", "Beside the open 4f shell of trivalent Ce, Eu or Yb, the gap in r²SCAN usually opens at the 4f levels, and was 4 to 8 times too narrow in our tests on five oxides.", "r²SCAN can choose the wrong magnetic order, or give one to a crystal that really has none."], "caution": "The crystal's structure or ground state is in some doubt; see the notes after the results.", "values": {"mean_charges_e": {"Eu": 2.08, "Ti": 2.38, "O": -1.27}, "mean_basin_volumes_Å3": {"Eu": 14.6, "Ti": 6.9, "O": 12.8}}, "structure": {"origin_choice": 2, "cell": {"a": 10.201}, "sites": [["Eu", "16c", 0, 0, 0], ["Ti", "16d", 0.5, 0.5, 0.5], ["O", "8a", 0.125, 0.125, 0.125], ["O", "48f", 0.4234, 0.125, 0.125]], "relaxed_in": "r²SCAN", "starting_structure": "a measured one from the Crystallography Open Database"}, "ground_state": {"method": "r²SCAN", "program": "our DFT code", "energy_above_hull_meV_per_atom": 0, "magnetic_order": "ferromagnetic"}, "notes_on_the_results": {"notes": ["The remaining notes are on the crystal's structure and ground state.", "Its Eu has a moment of about 6 μB, which marks it as trivalent, or nearly so. The real trivalent ion has no moment in its ground state, since its orbital moment, which is left out here, cancels its spin. r²SCAN also puts its one empty majority-spin 4f level at or just above the Fermi level, which closes any real gap or makes it far too narrow."]}, "run_times": {"this_property": ["Our DFT code, r²SCAN single point with Bader charges (22 atoms, 6×6×6 k-mesh, spin-polarised): 27 s on 16 vCPUs (AMD EPYC)."]}}